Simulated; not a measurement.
{"formula": "AgSnSe2", "space_group": "R-3m", "property": "plasma frequency and Fermi velocity", "method": {"name": "r²SCAN", "program": "The DFT code and BoltzTraP2 26.3.1", "known_error": "In our tests on 28 metals, its plasma frequencies missed the measured ones by 13% in the median and were mostly too high, most of all in the magnets Fe and FeSn, at 1.7 and 2.6 times the measured."}, "notes": ["BoltzTraP2 interpolated the bands from 213 irreducible k-points. The sums over the Fermi surface are at 300 K, without spin–orbit coupling. The plasma frequency is Drude's, unscreened. All electrons are taken to have one mean free path λ, which isn't calculated. Correlations that make electrons heavier are left out."], "structure": {"cell": {"a": 4.029, "c": 19.675}, "sites": [["Ag", "3a", 0, 0, 0], ["Sn", "3b", 0, 0, 0.5], ["Se", "6c", 0, 0, 0.2519]], "relaxed_in": "r²SCAN", "starting_structure": "a calculated one from the Materials Project"}, "values": {"plasma_frequency_eV": 4.81, "rms_fermi_velocity_1e5_m_per_s": 9.19, "resistivity_times_mean_free_path_1e-16_ohm_m2": 19.8, "lowest_plasma_frequency_eV": 4.46, "highest_plasma_frequency_eV": 4.97, "resistivity_times_mean_free_path_along_best_axis_1e-16_ohm_m2": 18.7, "resistivity_times_mean_free_path_along_worst_axis_1e-16_ohm_m2": 22.6}, "ground_state": {"method": "r²SCAN", "program": "dft", "energy_above_hull_meV_per_atom": 0, "magnetic_order": "none"}, "notes_on_the_results": {"notes": ["The plasma frequency is 4.97 eV in the ab plane and 4.46 along c, with a root mean square of 4.81. On their own k-mesh, these sums have 0.24 states per eV and atom at the Fermi level.", "The resistivity times λ is 18.7 × 10⁻¹⁶ Ω m² in the ab plane and 22.6 along c, with a harmonic mean of 19.8."]}, "run_times": {"this_property": ["r²SCAN single point with band energies, 3 runs (4 atoms, 500 k-points): from 12 s (bands at 213 k-points) to 21 s (bands at 320 k-points) on 4 vCPUs (AMD EPYC), summing to 48 s.", "BoltzTraP2, band interpolation and Boltzmann transport, 2 runs (4 atoms, 1 band): 5 s (98 irreducible k-points) and 6 s (213 irreducible k-points) on 4 vCPUs (Intel Xeon).", "Together these used 3.9 vCPU-minutes."]}}